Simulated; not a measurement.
{"material": "rock-salt MgO with 2 Zr for Mg and 2 Mg vacancies in 16 formula units, in the lowest arrangement found, stress-free", "wanted": "its permittivity, soft modes and gap, as a capacitor's dielectric", "series": ["rock-salt MgO with 2 M for Mg and 2 Mg vacancies in 16 formula units, in the lowest arrangement found, stress-free: M changes", "rock-salt MgO with n times 1 Zr for Mg and 1 Mg vacancy, in the lowest arrangement found, stress-free: the share changes", "rock-salt MgO with 2 Zr for Mg in 16 formula units, made neutral, in the lowest arrangement found, stress-free: what makes it neutral changes"], "method": "Plane-wave PAW DFT in VASP 6.6.1 (a patched build, r10), at 0 K and without spin, in a neutral periodic cell, Mg₁₂Zr₂O₁₆. It has a cutoff of 600 eV, mostly the GW potentials, a correction for Pulay stress, and 16 k-points, moved a quarter of a step off Γ. The learned potential PET-MAD relaxed all 31 distinct arrangements of the added and missing atoms. It then searched for distortions from 205 shaken starts, and PBEsol relaxed its lowest 2 minima and went on from the lowest. The arrangements had two searches, of which the second and longer favoured symmetric ones, and replaced the first only if PBEsol put it 3 meV per formula unit lower. Each functional relaxed the atoms and the lattice itself, and went on downhill wherever a vibration at Γ was unstable, alone or with a strain, whose stiffness was taken from the learned potential. So only distortions with this cell's period were tried. Force constants are by central differences: along all 87 directions in PBEsol, and along the soft and polar ones (6 in r²SCAN+rVV10 and 6 in the LDA) in the others, with PBEsol's between the rest. Optical permittivities and Born charges are by perturbation theory, which VASP doesn't have for meta-GGAs. So each permittivity that is labelled r²SCAN+rVV10 has that functional's structure and forces, but PBEsol's optical part and Born charges on that structure. For fields of 1 MV/cm, the atoms are relaxed at fixed strain under the field's forces on their zero-field Born charges, with the symmetry that the field leaves. Gaps are on a finer mesh through Γ. A hybrid's is for the r²SCAN+rVV10 structure, as PBEsol's gap there plus the hybrid's change from it on a coarse mesh. The dielectric-dependent hybrid is PBE0 with its share of exact exchange set to 1 over PBEsol's mean optical permittivity there.", "definitions": "Permittivities are relative and at fixed strain, for one domain with classical ions at 0 K, and have no part from moving walls, hopping defects or carriers. a, b and c are the conventional axes of the ideal rock-salt structure, as this cell deforms them. Where it shears them, values along a, b and c are along the three perpendicular directions that lie nearest to them. A mean is a third of the trace. A numerical range is for every force constant being 0.1 eV/Å² stiffer or softer, and a permittivity is given as over a value where a direction that carries a dipole is too flat to resolve. The permittivity between two fields is the change in electric displacement over the change in field, each applied to the relaxed cell. An axis's soft mode is the lowest transverse vibration that gives at least a tenth of the ions' permittivity along it, or else the one that gives most. Where several give about a tenth, a slight change in the forces can change which that is. A negative frequency is an imaginary one. A polar distortion is one that allows a polarisation which the ions on their ideal sites wouldn't, and may be only a dopant's off-centring. Shifts are from the nearest ideal sites, less the anions' mean shift. Their polarisation has no part from the electrons, and includes that of the atoms that move around a dopant or vacancy, which isn't ferroelectricity. Space groups hold within 0.012 Å, and coordinations are Hoppe's effective ones. A cell's framework is the bonds of the cations on Mg's sites, up to 1.3 times each one's mean length. The cell counts as its phase while it keeps most of the ideal framework's bonds, gains few others, and keeps roughly its shape, so it may be tilted, distorted, or rebuilt around a dopant.", "known_errors": ["Against measurements, where the first method is judged by marks that were set beforehand. In these checks alone, a cell with any polar distortion counts as having a 1/ε of 0, since none of the measured crystals is ferroelectric.", "1/ε of rock-salt oxides at room temperature, in r²SCAN+rVV10, PBEsol and the LDA: 4 values are off by a mean 20%, 32% and 29%, or with signs −18%, −32% and −27% (mark 20%). That passes.", "1/ε between undoped oxides or their axes, in r²SCAN+rVV10, PBEsol and the LDA: 20 changes are off by 23%, 24% and 26% of their mean size (mark 50%); the sign is right in 20, 20 and 20 of 20 (mark 80%). That passes. Scored again afterwards, with each polar cell's own permittivity: 20 changes are off by 24%, 26% and 26% of their mean size; the sign is right in 20, 19 and 20 of 20.", "1/ε with doping or alloying, in rutile, perovskites and MgO, where Al in rutile has only a sign, in r²SCAN+rVV10, PBEsol and the LDA: 7 changes are off by 132%, 122% and 136% of their mean size (mark 50%); the sign is right in 8, 5 and 7 of 10 (mark 80%). That misses. Scored again afterwards, with each polar cell's own permittivity: 7 changes are off by 62%, 72% and 63% of their mean size; the sign is right in 8, 6 and 7 of 10.", "The permittivity in a field has no check against measurements for such oxides.", "Undoped oxides' soft modes at room temperature, in r²SCAN+rVV10, PBEsol and the LDA: 11 values are off by a mean 17%, 27% and 15%, or with signs −14%, −27% and −9% (mark 15%). That misses.", "Undoped oxides' lattice constants at room temperature, in r²SCAN+rVV10, PBEsol and the LDA: 12 values are off by a mean 0.2%, 0.3% and 1.2%, or with signs −0.2%, −0.3% and −1.2% (mark 0.5%). That passes.", "Undoped oxides' optical permittivity, which for the first method is PBEsol's on its structure, in r²SCAN+rVV10, PBEsol and the LDA: 7 values are off by a mean 15%, 16% and 15%, or with signs 15%, 16% and 15% (mark 10%). That misses.", "Undoped oxides' gaps, mostly optical ones, in HSE06, the dielectric-dependent hybrid, r²SCAN+rVV10, PBEsol and the LDA: 18 values are off by a mean 8%, 6%, 29%, 42% and 40%, or with signs −2.6%, 3.0%, −29%, −42% and −40% (mark 10%); 11 changes are off by 38%, 20%, 38%, 48% and 43% of their mean size (mark 50%); the sign is right in 10, 11, 10, 9 and 10 of 11 (mark 80%). That passes.", "Measured films of about Mg₁₃Be₃O₁₆ have a permittivity of 18 (Lee and others), nearly twice MgO's, which this method misses: r²SCAN+rVV10 gives about 9.6, against MgO's 9.5.", "A finer k-mesh moved a soft mode's force constant by up to 0.1 eV/Å² in rutile, anatase and SrTiO₃, which is about 3% of a permittivity of 100, and 30% of one of 1,000. Equivalent axes can differ by as much. Four cases were repeated whole on finer meshes, which moved their gaps by under 1%.", "In the first 63 repeats in Quantum ESPRESSO, with other potentials, PBEsol's 1/ε differed by a median 3%. Soft crystals differed more: KTaO₃'s permittivity was about 330 here and 2,500 there, and BaO's 109 and 75.", "A doped cell is one arrangement, and not an average over them. So the arrangement, and the cell's shape, can decide the sign of a change, and of a trend with the share.", "The learned potential slightly favours polar forms. Of the first 135 cells that were searched again from another seed, two ended lower, by 1 and 4 meV per formula unit. "], "static_permittivity_along_a_b_c": {"r²SCAN+rVV10": [13.8, 13.8, 10.7], "PBEsol": [14.7, 14.7, 11.3], "LDA": [13.7, 13.7, 10.6]}, "mean_static_permittivity": {"r²SCAN+rVV10": 12.8, "PBEsol": 13.6, "LDA": 12.7}, "principal_static_permittivities": {"r²SCAN+rVV10": [10.0, 13.4, 14.9], "PBEsol": [10.6, 14.4, 15.9], "LDA": [10.0, 13.3, 14.7]}, "optical_permittivity_along_a_b_c": {"PBEsol on the r²SCAN+rVV10 structure": [3.52, 3.52, 3.54], "PBEsol": [3.52, 3.52, 3.54], "LDA": [3.48, 3.48, 3.5]}, "along b (the most polarisable axis in PBEsol)": {"static_permittivity's_numerical_range": {"r²SCAN+rVV10": [13.7, 14.0], "PBEsol": [14.6, 14.9], "LDA": [13.5, 13.8]}, "permittivity_between_fields_of_±1_MV_per_cm": {"r²SCAN+rVV10": 13.9, "PBEsol": 14.7, "LDA": 13.7}, "polarisation_gained_in_each_field_uC_per_cm2": {"r²SCAN+rVV10": [1.14, 1.14], "PBEsol": [1.22, 1.22], "LDA": [1.13, 1.13]}, "energy_stored_in_each_field_J_per_cm3": {"r²SCAN+rVV10": [0.58, 0.58], "PBEsol": [0.61, 0.61], "LDA": [0.57, 0.57]}}, "soft_mode_along_a_b_c_per_cm": {"r²SCAN+rVV10": [240, 240, 384], "PBEsol": [229, 229, 367], "LDA": [239, 239, 383]}, "its_share_of_the_ions'_permittivity": {"r²SCAN+rVV10": [0.24, 0.24, 0.15], "PBEsol": [0.23, 0.23, 0.15], "LDA": [0.2, 0.2, 0.15]}, "the_cell's_lowest_and_highest_optical_vibration_per_cm": {"PBEsol": [157, 701]}, "gap_eV": {"r²SCAN+rVV10": 4.37, "PBEsol": 3.88, "LDA": 3.86, "HSE06": 5.57, "dielectric-dependent hybrid": 6.68}, "dielectric-dependent_hybrid's_share_of_exact_exchange": 0.284, "space_group": {"r²SCAN+rVV10": "C2/m", "PBEsol": "C2/m", "LDA": "C2/m"}, "a_b_c_A": {"r²SCAN+rVV10": [4.286, 4.286, 4.158], "PBEsol": [4.305, 4.305, 4.173], "LDA": [4.256, 4.256, 4.132]}, "angles_deg": {"r²SCAN+rVV10": [90.6, 90.6, 89.7], "PBEsol": [90.4, 90.4, 89.7], "LDA": [90.5, 90.5, 89.7]}, "volume_per_formula_unit_A3": {"r²SCAN+rVV10": 19.09, "PBEsol": 19.33, "LDA": 18.71}, "mean_polar_shift_of_Mg_along_a_b_c_A": {"r²SCAN+rVV10": [0.0, 0.0, 0.0], "PBEsol": [0.0, 0.0, 0.0], "LDA": [0.0, 0.0, 0.0]}, "what_explains_them_in_r²SCAN+rVV10": {"by_element": {"Mg": {"mean_bond_A": 2.092, "shortest_bond_A": 1.989, "coordination": 5.8, "largest_shift_A": 0.15, "mean_PBEsol_born_charge_along_a_b_c_e": [2.03, 2.03, 2.03]}, "Zr": {"mean_bond_A": 2.091, "shortest_bond_A": 1.985, "coordination": 5.5, "largest_shift_A": 0.24, "mean_PBEsol_born_charge_along_a_b_c_e": [4.49, 4.49, 4.77]}, "O": {"largest_shift_A": 0.22, "mean_PBEsol_born_charge_along_a_b_c_e": [-2.09, -2.09, -2.12]}}, "framework's_bonds": {"ideal": 84, "lost": 0, "new": 0}, "valence_edge": {"over_the_mean_potential_at_the_oxygen_cores_eV": 121.8, "elements'_shares": {"O": 0.96}}, "conduction_edge": {"over_the_mean_potential_at_the_oxygen_cores_eV": 126.16, "elements'_shares": {"Zr": 0.75, "O": 0.23}}}, "changes": {"from": "rock-salt MgO, stress-free", "1000 over the mean static permittivity": {"r²SCAN+rVV10": -27.4, "PBEsol": -25.6, "LDA": -27.4, "methods_agree_on_the_sign": "yes"}, "the permittivity between fields of ±1 MV/cm along the most polarisable axis": {"r²SCAN+rVV10": 4.43, "PBEsol": 4.6, "LDA": 4.3, "methods_agree_on_the_sign": "yes"}, "the gap, in eV": {"r²SCAN+rVV10": -1.38, "PBEsol": -0.77, "LDA": -1.18, "HSE06": -1.09, "dielectric-dependent hybrid": -1.43, "methods_agree_on_the_sign": "yes"}}, "r²SCAN+rVV10_structure": {"cell_A": [[4.278, 4.278, 4.117], [4.318, 4.318, -4.199], [-4.253, 4.294, -4.158]], "fractional_positions": {"Mg": "0.2625 0.9875 0.7750; 0.9875 0.2625 0.2250; 0.9945 0.0106 0.9883; 0.2555 0.2394 0.0117; 0.9993 0.7473 0.7613; 0.5120 0.2414 0.7613; 0.2507 0.5027 0.2387; 0.5073 0.0052 0.5000; 0.7380 0.0086 0.2387; 0.7427 0.2448 0.5000; 0.5063 0.4988 0.0117; 0.7437 0.7512 0.9883", "Zr": "0.9651 0.5062 0.5000; 0.2849 0.7438 0.5000", "O": "0.0071 0.9951 0.5000; 0.0073 0.2409 0.7481; 0.0148 0.4995 0.0140; 0.5008 0.0134 0.9860; 0.2427 0.0091 0.2519; 0.4858 0.4781 0.5000; 0.0041 0.7459 0.2582; 0.2459 0.5041 0.7418; 0.2429 0.2549 0.5000; 0.5004 0.2496 0.2508; 0.7496 0.0004 0.7492; 0.4908 0.7610 0.7481; 0.2352 0.7505 0.9860; 0.7592 0.4890 0.2519; 0.7492 0.2366 0.0140; 0.7642 0.7719 0.5000"}}, "run_times": ["a search with the learned potential PET-MAD (30 atoms): 127 s on 16 vCPUs (AMD EPYC).", "a search with the learned potential PET-MAD (30 atoms): 120 s on 32 vCPUs (AMD EPYC).", "PBEsol relaxation in VASP, 3 runs (30 atoms): 103 to 129 s each on 32 vCPUs (AMD EPYC).", "PBEsol forces on displaced atoms in VASP, 4 runs (30 atoms): 394 to 612 s each on 32 vCPUs (AMD EPYC, Intel Xeon).", "r²SCAN+rVV10 relaxation in VASP (30 atoms): 446 s on 32 vCPUs (Intel Xeon).", "PBEsol permittivity and Born charges by perturbation theory in VASP, 2 runs (30 atoms): 502 to 618 s each on 32 vCPUs (AMD EPYC, Intel Xeon).", "r²SCAN+rVV10 forces on displaced atoms in VASP, 3 runs (30 atoms): 404 to 709 s each on 32 vCPUs (AMD EPYC, Intel Xeon).", "r²SCAN+rVV10 relaxation under constant forces in VASP (30 atoms): 621 s on 32 vCPUs (Intel Xeon).", "r²SCAN+rVV10 levels on a fine mesh in VASP (30 atoms): 220 s on 32 vCPUs (Intel Xeon).", "PBEsol relaxation under constant forces in VASP (30 atoms): 75 s on 32 vCPUs (Intel Xeon).", "PBEsol levels on a fine mesh in VASP, 2 runs (30 atoms): 92 to 150 s each on 32 vCPUs (Intel Xeon).", "LDA relaxation in VASP (30 atoms): 132 s on 32 vCPUs (AMD EPYC).", "LDA forces on displaced atoms in VASP, 2 runs (30 atoms): 67 to 355 s each on 32 vCPUs (AMD EPYC, Intel Xeon).", "LDA permittivity and Born charges by perturbation theory in VASP (30 atoms): 409 s on 32 vCPUs (AMD EPYC).", "LDA relaxation under constant forces in VASP (30 atoms): 75 s on 32 vCPUs (Intel Xeon).", "LDA levels on a fine mesh in VASP (30 atoms): 100 s on 32 vCPUs (Intel Xeon).", "HSE06 single point in VASP (30 atoms): 817 s on 32 vCPUs (AMD EPYC).", "dielectric-dependent hybrid single point in VASP (30 atoms): 843 s on 32 vCPUs (Intel Xeon)."]}